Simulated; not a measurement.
{"film": "amorphous InGaZnO₄ of low density (5.53 g/cm³)", "defect": "one added H", "method": "Plane-wave PAW DFT in VASP 6.6.1, with the potentials In_d, Ga_d_GW, Zn, O and H, at 450 eV, in a periodic amorphous cell of about 72 metal atoms, made self-consistent at the one k-point (¼, ¼, ¼). Each run begins with a rough one in PBEsol, which in a charged cell gives a BRMIX warning, as it starts from neutral atoms. Every run is a single point at a structure that r²SCAN relaxed in our DFT code, in a cell that a learned potential had quenched. A defect's structure is a minimum from a search about one site. It needn't be the lowest there, nor its charge the stable one. The cell has one defect for about 100 O, and a uniform background cancels any charge. Its O are matched to the perfect film's by the least movement, which also names any vacant site, and a distance from the defect is from the nearest of that site and its H. r²SCAN and LAK are meta-GGAs, and HSE06 is a screened hybrid. A quadrupole coupling, as NMR sees it, is C_Q = eQV_zz/h, where V_zz is the largest principal value in size of the electric field gradient at the nucleus, with the atoms at rest and no spin. η is that tensor's asymmetry, from 0 to 1, and near 1 the sign of C_Q means little. Q is 2.85783 for ²H, −25.58 for ¹⁷O, 772 for ¹¹⁵In, 107 for ⁷¹Ga and 122 for ⁶⁷Zn, in mb (Pyykkö, Mol. Phys. 116, 1328, 2018), the last good to 8%. The cores are frozen, so their polarisation is left out. The atoms described are any H, any hydroxyl's O, the nearest metal to any H on metal and, where electrons are trapped, the nearby metal or pair of metals whose spheres gain most s electrons in r²SCAN. Beside an H, those must also match the metals that hold the electrons in our DFT code. If that leaves no O or no metal, the most changed one is added, which is that within 4 Å whose 1s level the defect moves most, up or down. In, Ga and Zn count as bonded to O within 2.65, 2.35 and 2.5 Å, and to H within 2.45, 2.2 and 2.25, and H to O within 1.3.", "film's_making": "The film is modelled by 8 cubic, periodic and stoichiometric cells of 168 atoms, with no surface and no hydrogen of their own. A learned potential cooled each from a melt, at 10 K/ps from 1,900 to 700 K, in a swollen box that it then released, which left it less dense, with wider voids. r²SCAN relaxed the cells to zero pressure, though a cube keeps a shear stress of about 1 GPa, and aged them: it put a vacancy (neutral, and +2) or a proton at each O, or a hydride beside each metal atom, relaxed, undid that and relaxed again, and kept any form that was over 0.04 eV lower with no O–O or metal–metal bond. A wider search can still find lower ones. A sputtered or ALD film isn't made so, and its structure may differ.", "known_errors": "Against PySCF's r²SCAN with all electrons in 11 small molecules, the gradients at In, Ga and Zn were on average 10 to 12% too small with the usual potentials, and 2 to 4% with semicore ones, which free the next s and p shells. With either they were about 4% too small at O, and 3% too large at H. In four cells of amorphous InGaZnO₄, semicore potentials raised In's by 10%, Ga's by 9% and Zn's by 4%. No value here is corrected for that. In five defects' cells with the usual potentials, a cutoff of 600 eV or four k-points moved an element's in r²SCAN by under 1% on average. No larger cell was tried, and no second code has repeated a film.", "lab_check": "Against seven measured couplings of Zn, Ga and O in crystalline oxides and hydroxides, r²SCAN's median miss was 20%, which misses our bar of 15%, LAK's 20% and HSE06's 18%. r²SCAN's were 20 to 26% too small at three Ga, 43% at the one Zn, and up to 17% too large at three O. With semicore potentials, which we tried afterwards, its median miss was 18%. We found none at In or H, or in a film.", "series": "Quadrupole couplings: added H atoms in amorphous InGaZnO₄ of low density (5.53 g/cm³)", "cell": {"name": "cell 5, site 101", "atoms_with_no_defect": "In24 Ga24 Zn24 O96", "side_Å": 13.09, "film's_density_g/cm³": 5.53}, "charge": "+1", "hydrogen_is": "a hydroxyl", "atoms_within_4_Å_of_the_defect_or_described_below,_by_their_numbers_in_this_cell,_xyz_in_Å": "H 168: 0.00 0.00 0.00; O 112: 0.42 0.82 0.33; O 147: -1.13 -1.56 -0.62; Zn 52: -1.40 1.41 1.26; Zn 51: -1.62 -0.08 -1.73; Zn 62: 0.98 0.09 2.21; Ga 36: 0.68 2.06 -1.11; O 141: -0.91 -0.04 2.52; In 14: 0.65 -2.56 -0.51; O 111: 1.07 -1.91 1.62; O 104: -0.22 1.13 -2.50; O 77: -2.59 1.09 -0.30; O 101: 2.01 -1.72 -1.91; O 158: 2.46 1.48 -1.62; O 97: -0.86 3.19 -0.82; In 16: -0.92 -2.10 2.79; Ga 46: 2.74 -0.07 -2.49; O 73: 2.58 0.80 2.82; O 110: 1.59 3.64 -0.42; O 166: -1.08 3.21 2.13", "about_this_form": ["A wider search in r²SCAN has since found a lower form at this site and charge."], "nuclei": [{"nucleus": "²H of atom 168", "is": "a hydroxyl's H", "neighbours_(and_how_many_O_each_metal_has)": "nearest O at 0.979 and 2.02 Å; its O has Ga at 1.92 Å (5 O), Zn at 2.09 Å (4 O), Zn at 2.13 Å (4 O)", "C_Q_MHz": {"r²SCAN": 0.253, "LAK": 0.252, "HSE06": 0.255}, "η": {"r²SCAN": 0.05, "LAK": 0.06, "HSE06": 0.05}}, {"nucleus": "¹⁷O of atom 112", "is": "a hydroxyl's O", "neighbours_(and_how_many_O_each_metal_has)": "Ga at 1.92 Å (5 O), Zn at 2.09 Å (4 O), Zn at 2.13 Å (4 O); H at 0.979 Å", "from_the_defect_Å": 0.98, "in_the_perfect_film": "Ga at 1.83 Å (5 O), Zn at 1.96 Å (4 O), Zn at 2.03 Å (4 O), Zn at 2.23 Å (4 O)", "moved_from_there_Å": 0.18, "in_the_perfect_film_in_r²SCAN": {"C_Q_MHz": -2.38, "η": 0.58}, "C_Q_MHz": {"r²SCAN": -6.23, "LAK": -6.53, "HSE06": -6.22}, "η": {"r²SCAN": 0.57, "LAK": 0.5, "HSE06": 0.6}}, {"nucleus": "⁶⁷Zn of atom 62", "is": "the most changed metal within 4 Å", "neighbours": "O at 1.86, 1.92, 2.08 and 2.09 Å; nearest metal Zn at 2.89 Å", "from_the_defect_Å": 2.42, "in_the_perfect_film": "O at 1.90, 1.96, 1.98 and 2.06 Å; nearest metal Zn at 2.73 Å", "moved_from_there_Å": 0.27, "in_the_perfect_film_in_r²SCAN": {"C_Q_MHz": -21.4, "η": 0.77}, "C_Q_MHz": {"r²SCAN": -34.8, "LAK": -34.9, "HSE06": -36.9}, "η": {"r²SCAN": 0.21, "LAK": 0.22, "HSE06": 0.2}}], "other_atoms_within_4_Å": {"columns": "the atom (and its neighbours), its distance from the defect in Å, C_Q in MHz in the perfect film in r²SCAN, the same here in r²SCAN, LAK and HSE06, and η here in r²SCAN", "rows": ["O 147 (In2Zn) 2.02 4.85 4.26 3.95 4.52 0.37", "Zn 52 (4 O) 2.36 14.4 22.7 23.5 23.2 0.27", "Zn 51 (4 O) 2.37 30.3 25.5 26.1 25.7 0.62", "Ga 36 (5 O) 2.44 -7.0 18.6 18.9 19.3 0.14", "O 141 (InZn2) 2.68 -5.19 5.59 5.30 5.76 0.69", "In 14 (6 O) 2.69 199 224 224 234 0.56", "O 111 (In2GaZn) 2.73 2.33 2.57 2.44 2.70 0.81", "O 104 (GaZn3) 2.75 2.22 2.08 1.95 2.21 0.58", "O 77 (InZn3) 2.82 -2.48 3.56 3.42 3.70 0.55", "O 101 (In2Ga2) 3.26 3.24 3.26 3.09 3.36 0.24", "O 158 (InGa2) 3.30 5.18 5.33 4.85 5.58 0.59", "O 97 (GaZn2, was GaZn3) 3.40 3.63 3.86 3.65 3.97 0.34", "In 16 (5 O) 3.62 235 220 216 232 0.74", "Ga 46 (4 O) 3.70 24.6 24.6 24.6 25.5 0.27", "O 73 (GaZn2) 3.91 5.37 5.34 4.79 5.56 0.40", "O 110 (InGa2Zn) 3.99 -2.28 -2.22 -2.22 -2.23 0.45", "O 166 (GaZn3) 4.00 4.24 4.06 3.84 4.18 0.27"]}, "run_times": ["r²SCAN ground state, with core levels and field gradients, in VASP, 2 runs (168 to 169 atoms): 516 to 653 s each on 16 vCPUs (Intel Xeon).", "LAK ground state, with core levels and field gradients, in VASP (169 atoms): 874 s on 16 vCPUs (AMD EPYC).", "HSE06 ground state, with core levels and field gradients, in VASP (169 atoms): 3,301 s on 16 vCPUs (AMD EPYC)."]}